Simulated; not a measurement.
{"formula": "Zn4SeS3", "space_group": "R3m", "property": "effective masses", "method": {"name": "r²SCAN without spin–orbit coupling or phonons, as the bare bands' conductivity masses, averaged over each edge's carriers at 300 K", "program": "The DFT code and BoltzTraP2 26.3.1", "known_error": "In our tests against HSE06 with spin–orbit coupling, r²SCAN's mean masses were 8% off for the electrons of 12 semiconductors and 13% off for the holes of nine, which were mostly too light."}, "notes": ["A carrier's mass is the harmonic mean over directions.", "The distance to the next band is the least at one k-point, among the states within 0.1 eV of the edge.", "Spin–orbit coupling splits a degenerate valence top, and can make the holes' density-of-states mass lighter.", "The remaining notes are on the crystal's structure and ground state.", "The gap in r²SCAN is typically 20 to 30% too narrow, by our tests."], "values": {"electron_mass_mₑ": 0.19, "electron_masses_by_direction_mₑ": {"in the ab plane": 0.19, "along c": 0.19}, "electron_density_of_states_mass_mₑ": 0.18, "effective_density_of_conduction_states_at_300_K_per_cm3": 2e+18, "conduction_bottom_at": "Γ", "distance_to_the_next_conduction_band_eV": 0.98, "hole_mass_mₑ": 0.9, "hole_masses_by_direction_mₑ": {"in the ab plane": 0.61, "along c": 29}, "hole_density_of_states_mass_mₑ": 2.1, "effective_density_of_valence_states_at_300_K_per_cm3": 7.5e+19, "valence_top_at": "Γ", "distance_to_the_next_valence_band_eV": 0.0}, "structure": {"cell": {"a": 3.859, "c": 37.836}, "sites": [["Zn", "3a", 0, 0, 0], ["Zn", "3a", 0, 0, 0.2445], ["Zn", "3a", 0, 0, 0.4963], ["Zn", "3a", 0, 0, 0.748], ["Se", "3a", 0, 0, 0.3092], ["S", "3a", 0, 0, 0.0615], ["S", "3a", 0, 0, 0.558], ["S", "3a", 0, 0, 0.8097]], "relaxed_in": "r²SCAN", "starting_structure": "a calculated one from the Alexandria database"}, "ground_state": {"method": "r²SCAN", "program": "dft", "energy_above_hull_meV_per_atom": 9, "magnetic_order": "none"}, "notes_on_the_results": {"notes": ["Two bands meet at the valence top."]}, "run_times": {"this_property": ["r²SCAN single point with band energies, 4 runs (8 atoms, 100 k-points): from 10 s (bands at 49 k-points) to 23 s (bands at 168 k-points) on 4 vCPUs (AMD EPYC), summing to 62 s.", "r²SCAN single point with band energies, 2 runs (8 atoms, 100 k-points, bands at 320 k-points): 20 s each on 16 vCPUs (AMD EPYC).", "BoltzTraP2, band interpolation and Boltzmann transport (8 atoms, 4 bands, 379 irreducible k-points): 16 s on 4 vCPUs (AMD EPYC).", "Together these used 16 vCPU-minutes."]}}